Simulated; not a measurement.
{"formula": "NbSbO4", "space_group": "Pna2_1", "property": "relaxed structure and ground state", "method": {"name": "r²SCAN+D3", "program": "dft", "in_general": "The crystal is relaxed with density functional theory in a plane-wave PAW code, using r²SCAN+D3, with spin. That is r²SCAN, a meta-GGA functional, with the D3(BJ) correction for dispersion forces. DFT starts from a learned potential's guess (PET-MAD or PET-OMat) where that lies near the starting structure, and from the starting structure too where the guess goes far. A few collinear magnetic orders are tried wherever a moment survives, and the relaxation keeps the starting symmetry unless such an order lowers it. All this is at 0 K, for perfectly ordered crystals, without zero-point energy, spin–orbit coupling or a Hubbard U. D3 adds an attraction between pairs of atoms, whose strength goes by their elements and their numbers of neighbours. It is used with Becke–Johnson damping and without its three-body term. D4 has one, but its pair terms differ too, since they depend on charges and have other fitted numbers. In the binding between layers, chains or molecules, that difference outweighed the triples in about half of 38 crystals that we compared. For some elements the pairs' strength can change abruptly with the number of neighbours, which put steps of up to 75 meV per atom in the energies of their measured crystals as we scaled the cells. Such steps turned up with Cr, Mn, Fe, Co, Ni, Ge, Mo, Tc, Ru, Pd, In, Sn, W, Re, Tl and Pb, though seldom with some of them."}, "values": {"volume_Å3_per_atom": 13.39, "density_g_per_cm3": 5.76, "formation_energy_eV_per_atom": -2.317, "band_gap_eV": 2.93, "least_direct_gap_eV": 3.02, "magnetic_order": "none"}, "structure": {"cell": {"a": 5.538, "b": 4.891, "c": 11.862}, "sites": [["Nb", "4a", 0.105, 0.0149, 0], ["Sb", "4a", 0.0441, 0.4576, 0.2535], ["O", "4a", 0.0761, 0.6965, 0.4337], ["O", "4a", 0.1459, 0.2136, 0.5372], ["O", "4a", 0.1433, 0.8342, 0.8351], ["O", "4a", 0.1743, 0.168, 0.1452]], "relaxed_in": "r²SCAN+D3", "starting_structure": "a measured one from the Crystallography Open Database", "before_relaxation": {"space_group": "Pna2_1", "cell": {"a": 5.557, "b": 4.932, "c": 11.795}, "sites": [["Nb", "4a", 0.1055, 0.0083, 0], ["Sb", "4a", 0.0255, 0.4484, 0.2516], ["O", "4a", 0.0818, 0.7112, 0.4418], ["O", "4a", 0.1303, 0.2233, 0.5443], ["O", "4a", 0.1529, 0.8324, 0.8397], ["O", "4a", 0.1779, 0.1655, 0.1505]]}}, "measured": ["Measured at an unlisted temperature: a = 5.557 Å, b = 4.932 Å and c = 11.795 Å (Kristallografiya 26, 341, 1981; COD 1530606). The relaxed volume is 0.6% smaller. In the measured cell, the relaxed fractional coordinates put every atom within 0.14 Å of its measured place."], "notes_on_the_results": {"notes": ["Relaxed NbSbO₄: space group Pna2_1, 24 atoms in the primitive cell, 13.39 Å³ per atom, 5.76 g/cm³", "Neighbours: Nb has 6 O at 1.84 to 2.16 Å [NbO₆ octahedron, uneven bonds, angles 76 to 101°]. Sb has 5 O (3 at 2.01 to 2.07 and 2 at 2.44 to 2.49 Å). O1 has 2 Nb at 1.90 and 2.13 Å (126° apart) and 1 Sb at 2.44 Å. O2 has 2 Nb at 1.84 and 2.07 Å (153° apart). O3 has 2 Sb at 2.01 and 2.07 Å and 1 Nb at 2.16 Å. O4 has 1 Nb at 1.92 Å and 2 Sb at 2.04 and 2.49 Å. The shortest Sb–Sb distance is 3.43 Å, Nb–Sb 3.52 Å and Nb–Nb 3.60 Å.", "Formation energy: −2.317 eV per atom, from bcc Nb (space group Im-3m), rhombohedral Sb (space group R-3m) and O₂ molecules.", "Magnetism: no moments survive from a start with parallel spins.", "Band gap (r²SCAN+D3): 2.93 eV, indirect, from Γ to the zone-boundary point k = (0, 0.5, 0.5). The least direct gap is 3.02 eV, at Γ. Here k is in the reciprocal axes of the conventional cell."]}, "run_times": {"this_calculation": ["r²SCAN+D3 single point, 2 runs (24 atoms): 28 s (36 k-points, spin-polarised) and 36 s (120 k-points) on 4 vCPUs (AMD EPYC).", "r²SCAN+D3 relaxation (24 atoms, 36 k-points, 9 steps): 11 s on 16 vCPUs (AMD EPYC).", "r²SCAN+D3 single point with band energies (24 atoms, 36 k-points, bands at 70 k-points): 25 s on 16 vCPUs (Intel Xeon).", "r²SCAN+D3 single point with band energies (24 atoms, 36 k-points, bands at 16 k-points): 24 s on 4 vCPUs (AMD EPYC).", "s-dftd3, D3 dispersion energies at several volumes (24 atoms): 1 s on 4 vCPUs (AMD EPYC).", "Together these used 16 vCPU-minutes."]}}